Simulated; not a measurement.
{"formula": "SrMgF4", "space_group": "Cmc2_1", "property": "point defect", "of": {"defect": "interstitial Sr"}, "method": {"name": "r²SCAN supercell at one k-point, searched from several starting structures in PBEsol, corrected for its size, and set against HSE06's band edges", "program": "VASP 6.6.1, with our DFT code for the band edges and the permittivity, and pydefect 0.10.1 for the correction", "known_error": "This sort of defect wasn't checked systematically, but donors' levels deeper than 0.1 eV were 0.4 eV from measured ones on average, and anion vacancies' 0.6 eV; formation energies were 0.5 eV off for Schottky and Frenkel pairs, nearly all in halides, and a like calculation of neutral oxygen vacancies was 0.8 eV off."}, "notes": ["Charges from +2 to 0 were calculated, in a supercell of 72 atoms whose images lie 10.9 Å apart. There, at one mean-value k-point, away from Γ, VASP relaxed seven defect structures with PBEsol, and then, with r²SCAN, the best at each charge that the defect held. A relaxation stops, often at its first step in the second functional, once it is predicted to gain under 4 meV more in the first or 8 meV in the second, and that gain is counted. One that runs out of steps may have up to 50 meV left. The size correction (after Kumagai and Oba) uses a static permittivity of 6.8 to 16.4 by axis.", "Only its likeliest places were calculated, so a lower one may have been missed. Only the nearest neighbours are listed, so longer bonds may be left out. HSE06 often makes so wide a gap too narrow, by a few tenths of an eV or, in the widest, by over 2 eV, so levels may lie further from one edge or both than is given, and one just inside the true gap may be missed. The edges' error also passes into the formation energies of charged states, and of those with a shallow or localised carrier.", "The remaining notes are on the crystal's structure and ground state.", "The gap of a halide in r²SCAN is typically 25 to 35% too narrow, by our tests."], "caution": "Some of these results are doubtful; see the notes after them.", "values": {"host_band_gap_eV": 9.12, "stable_charges": [2, 1, 0], "further_charges_may_be_stable": true, "transition_levels": [{"charges": "+2/+1", "above_valence_band_eV": 8.29, "below_conduction_band_eV": 0.83}, {"charges": "+1/0", "above_valence_band_eV": 8.69, "below_conduction_band_eV": 0.43}], "formation_energy_with_fermi_level_at_valence_band_top_eV": {"+2": -10.81, "+1": -2.52, "0": 6.17}, "formation_energy_with_fermi_level_in_mid_gap_eV": -1.69, "growth_for_these_energies": {"favours_the_defect": "most", "chemical_potentials_from_elements_at_0_K_eV": {"Sr": -1.22}, "in_equilibrium_with": ["the phases into which the crystal would decompose, in its place", "elemental Mg", "solid MgF₂ from the Materials Project", "solid SrF₂ from the Materials Project"]}, "opposite_growth": {"chemical_potentials_from_elements_at_0_K_eV": {"Sr": -10.54}, "in_equilibrium_with": ["the phases into which the crystal would decompose, in its place", "F₂ gas at 1000 K and 1 bar", "solid SrF₂ from the Materials Project"], "adds_to_formation_energy_eV": 9.33}, "unpaired_electrons": {"+2": 0, "+1": 1, "0": 0}, "capture_of_a_carrier": {"charge_before": 1, "captures": "hole", "zero_phonon_line_eV": 8.29, "relaxation_energy_eV": 1.66, "mean_phonon_energy_meV": 38, "huang_rhys_factor": 44.0, "classical_barrier_to_nonradiative_capture_eV": 6.61, "emission_peak_if_radiative_eV": 6.63, "emission_width_at_300_K_eV": 0.75}}, "structure": {"cell": {"a": 3.942, "b": 14.403, "c": 5.61}, "sites": [["Sr", "4a", 0, 0.1578, 0], ["Mg", "4a", 0, 0.4156, 0.0532], ["F", "4a", 0, 0.0844, 0.5743], ["F", "4a", 0, 0.2984, 0.2457], ["F", "4a", 0, 0.3384, 0.7684], ["F", "4a", 0, 0.4659, 0.3888]], "relaxed_in": "r²SCAN", "starting_structure": "a measured one from the Crystallography Open Database"}, "ground_state": {"method": "r²SCAN", "program": "our DFT code", "energy_above_hull_meV_per_atom": 18, "magnetic_order": "none"}, "notes_on_the_results": {"notes": ["Aligned by the mean electrostatic potential, HSE06's valence-band top lies 1.08 eV below r²SCAN's, and its conduction-band bottom 0.30 eV above r²SCAN's, whose gap is 7.75 eV with the supercell's settings. Unless it is said below, a deep level stays put while those edges move, so its depth changes by that edge's shift.", "At a charge of +2, it has 7 F at 2.22 to 2.46 Å, and 3 Sr atoms have moved 0.8 Å away from it. At a charge of +1, with one unpaired electron and 59% of the atoms' spin on two Sr, it has 7 F at 2.31 to 2.52 Å, and one F atom has moved 1.1 Å off its site. At a charge of 0, it has 7 F at 2.35 to 2.55 Å, and 2 F atoms have moved 1.2 Å off their sites.", "These energies put the crystal 18 meV per atom above its competing phases of other formulas, which is within the functional's error, so it is taken as level with them, which narrows the chemical potentials' range or fixes them. From its element at 0 K, whatever else that would form, it costs 1.22 eV less.", "At a charge of +1 the defect can capture a hole from the valence-band top, which frees 8.29 eV. The atoms then move, by 6.4 amu^½ Å in mass-weighted distance, and give 1.66 eV to phonons, so the emission peaks at 6.63 eV. Of that relaxation, 0.71 eV is the correction for the cell's size, mostly for the ions' polarisation beyond it. The motion and its forces are only those within the cell. By the forces that set off that motion, the phonons' mean energy is 38 meV, and so the Huang–Rhys factor is 44. That makes the band 0.59 eV wide at half its height in the cold, and 0.75 eV at 300 K. The two states' parabolas cross 6.6 eV up, which is the classical barrier to capture without light. Any error in HSE06's gap passes into these energies. Stiff modes rule the phonons' mean energy, so the Huang–Rhys factor is a lower bound. The hole is taken from its band's edge, though by this method it first traps itself in this crystal, by 2.20 eV, which would lower the zero-phonon line by as much. In our tests in GaN, this method's emission peaks were 0.15 to 0.9 eV too low.", "No run was made at a negative charge, since the search stops where PBEsol shows no level of the defect's own for more electrons, so such a state isn't ruled out.", "F₂ is taken as no richer than at 1000 K and 1 bar, and all else is at 0 K. With the Fermi level less than 5.41 eV above the valence-band top its energy is below zero, so it would form until it had pushed the Fermi level back.", "Another form of this crystal is 2 meV per atom lower, so this one may be unstable to a distortion that this supercell can't hold."]}, "run_times": {"this_property": ["Our DFT code, r²SCAN single point (12 atoms, 60 k-points): 10 s on 4 vCPUs (AMD EPYC).", "Our DFT code, HSE06 single point with band energies (12 atoms, 36 k-points, bands at 3 k-points): 34 s on 16 vCPUs (AMD EPYC).", "Our DFT code, r²SCAN single point with band energies (12 atoms, 144 k-points, bands at 4 k-points): 12 s on 4 vCPUs (AMD EPYC).", "Our DFT code, r²SCAN DFPT Γ-point phonons, permittivity and Born charges with their ground state (12 atoms, 60 k-points, further k-points of its own for the field's response): 22 s on 16 vCPUs (AMD EPYC).", "pydefect, finite-size charge corrections, 9 runs: 2 to 3 s each on 4 vCPUs, summing to 20 s.", "Its runs, timed or not, include those on the perfect crystal, and any on an element, but not those behind its hull of competing phases."]}}